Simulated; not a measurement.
{"formula": "Hf4IrCu", "space_group": "Cmmm", "property": "orbital make-up of the electronic states", "method": {"name": "r²SCAN, with Löwdin's projections of the states", "program": "our DFT code", "known_error": "In our tests on 61 crystals, our DFT code and VASP agreed within 0.05 eV on a centre and 1 point on a share nine times in ten, but another choice of orbitals often changes a share by 10 to 60% of itself, and typically moves a centre by 0.1 eV, or by 0.3 for an early metal's d and 0.7 for a metal's p."}, "notes": ["Our DFT code projects the states on free atoms' orbitals, made orthogonal by Löwdin's method, and our own script averages over energy, so counts and shares are approximate.", "A shell's centre is the mean energy of the middle 80% of its filled states, over all its element's atoms, and its marks are the means around their 10% and 90% points. Its count includes its share of the bonds, so a formally empty shell has one too.", "Energies are from the Fermi level, and states are counted down to −12 eV, or −17 for Hf 5d. A shell may have gaps between its marks, so its centre is a mean and needn't be a level. Weight in a distant band can pull a mark far out, and the centre too.", "Densities of states are of both spins, and are converged to about 5%, except beside narrow peaks and in dips. Those at the Fermi level are averaged over about 0.1 eV, so beside a steep edge they take in its tail.", "The rest of the states lies in shells that aren't named, such as most elements' outer s, or in no orbital, as between the atoms. Most metals' empty p shells aren't projected on, so their neighbours' counts and shares take in part of that weight.", "These states are calculated without spin–orbit coupling, which would split Hf 5d and Ir 5d."], "values": {"filled_shells": {"Hf 5d": {"electrons_per_atom": 3.1, "centre_eV": -2.01, "lower_mark_eV": -4.5, "upper_mark_eV": -0.4}, "Ir 5d": {"electrons_per_atom": 8.0, "centre_eV": -3.43, "lower_mark_eV": -4.6, "upper_mark_eV": -1.6}, "Cu 3d": {"electrons_per_atom": 9.7, "centre_eV": -3.51, "lower_mark_eV": -4.2, "upper_mark_eV": -2.4}}, "states_at_the_fermi_level_per_eV_per_atom": 0.44, "mean_states_per_eV_per_atom_in_ranges_from_the_fermi_level": {"−1.5 to 0 eV": 0.91, "−0.3 to 0 eV": 0.6, "0 to 0.3 eV": 0.44, "0 to 1.5 eV": 0.58}, "shares_at_the_fermi_level_percent": {"Hf 5d": 64, "Ir 5d": 12, "Cu 3d": 3, "the rest": 22}, "states_at_the_fermi_level_per_eV_per_atom_of_its_element": {"Hf 5d": 0.42, "Ir 5d": 0.31, "Cu 3d": 0.071}}, "structure": {"cell": {"a": 4.573, "b": 10.674, "c": 4.567}, "sites": [["Hf", "4i", 0, 0.3456, 0], ["Hf", "4j", 0, 0.1552, 0.5], ["Ir", "2a", 0, 0, 0], ["Cu", "2c", 0.5, 0, 0.5]], "relaxed_in": "r²SCAN", "starting_structure": "a calculated one from the Alexandria database"}, "ground_state": {"method": "r²SCAN", "program": "our DFT code", "energy_above_hull_meV_per_atom": 28, "magnetic_order": "none"}, "notes_on_the_results": {"notes": ["Within 1.5 eV of the Fermi level the density of states, per eV and atom and averaged over about 0.1 eV, is highest (1.57) at −0.70 eV. It stays above half of that from −1.23 to −0.43 eV. Within 1.5 eV of the Fermi level it is lowest (0.37) at +0.10 eV."]}, "run_times": {"this_property": ["Our DFT code, r²SCAN single point with density of states (6 atoms, 648 k-points, 3,840-point k-mesh for the density of states): 43 s on 16 vCPUs (AMD EPYC)."]}}